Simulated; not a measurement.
{"formula": "MnTiO3", "space_group": "R-3", "property": "relaxed structure and ground state", "method": {"name": "r²SCAN+D3", "program": "dft", "in_general": "The crystal is relaxed with density functional theory in a plane-wave PAW code, using r²SCAN+D3, with spin. That is r²SCAN, a meta-GGA functional, with the D3(BJ) correction for dispersion forces. DFT starts from a learned potential's guess (PET-MAD or PET-OMat) where that lies near the starting structure, and from the starting structure too where the guess goes far. A few collinear magnetic orders are tried wherever a moment survives, and the relaxation keeps the starting symmetry unless such an order lowers it. All this is at 0 K, for perfectly ordered crystals, without zero-point energy, spin–orbit coupling or a Hubbard U. D3 adds an attraction between pairs of atoms, whose strength goes by their elements and their numbers of neighbours. It is used with Becke–Johnson damping and without its three-body term. D4 has one, but its pair terms differ too, since they depend on charges and have other fitted numbers. In the binding between layers, chains or molecules, that difference outweighed the triples in about half of 38 crystals that we compared. For some elements the pairs' strength can change abruptly with the number of neighbours, which put steps of up to 75 meV per atom in the energies of their measured crystals as we scaled the cells. Such steps turned up with Cr, Mn, Fe, Co, Ni, Ge, Mo, Tc, Ru, Pd, In, Sn, W, Re, Tl and Pb, though seldom with some of them."}, "notes": ["The dispersion term of r²SCAN+D3 can change abruptly with an atom's number of neighbours. As we scaled measured crystals' cells, this put steps of up to 75 meV per atom in the energies of some with Mn. We didn't check this crystal or its elements' references for such a step. One could make its cell and energy wrong."], "caution": "Some of these results are doubtful; see the notes after them.", "structure": {"cell": {"a": 5.136, "c": 14.277}, "sites": [["Mn", "6c", 0, 0, 0.1378], ["Ti", "6c", 0, 0, 0.3526], ["O", "18f", 0.014, 0.3755, 0.9228]], "relaxed_in": "r²SCAN+D3", "starting_structure": "a measured one from the Crystallography Open Database", "before_relaxation": {"space_group": "R-3", "cell": {"a": 5.139, "c": 14.286}, "sites": [["Mn", "6c", 0, 0, 0.1398], ["Ti", "6c", 0, 0, 0.3522], ["O", "18f", 0.0133, 0.3759, 0.9241]]}}, "values": {"volume_Å3_per_atom": 10.87, "density_g_per_cm3": 4.61, "formation_energy_eV_per_atom": -2.864, "band_gap_eV": 2.07, "least_direct_gap_eV": 2.13, "magnetic_order": "antiferromagnetic", "net_spin_moment_μB_per_formula_unit": 0.0, "largest_atomic_spin_moment_μB": 4.06}, "measured": ["Measured at an unlisted temperature: a = 5.139 Å and c = 14.286 Å (Liferovich and Mitchell, Physics and Chemistry of Minerals, 2005; COD 9007384). The relaxed volume is 0.2% smaller. In the measured cell, the relaxed fractional coordinates put every atom within 0.03 Å of its measured place."], "notes_on_the_results": {"notes": ["Relaxed MnTiO₃: space group R-3, 10 atoms in the primitive cell, 10.87 Å³ per atom, 4.61 g/cm³", "Neighbours: Mn has 6 O (3 at 2.08 and 3 at 2.31 Å) [MnO₆ octahedron, uneven bonds, angles 72 to 104°]. Ti has 6 O (3 at 1.88 and 3 at 2.09 Å) [TiO₆ octahedron, uneven bonds, angles 81 to 102°]. O has 2 Ti at 1.88 and 2.09 Å and 2 Mn at 2.08 and 2.31 Å. The shortest Ti–Ti distance is 3.02 Å, Mn–Ti 3.07 Å and Mn–Mn 3.08 Å.", "Formation energy: −2.864 eV per atom, from antiferromagnetic δ-Mn (space group Im-3m, not its usual form), ω-Ti (space group P6/mmm; r²SCAN+D3 puts this form 22 meV per atom lower than hcp Ti) and O₂ molecules.", "D3's coefficients for Mn aren't steady in this crystal. As its lengths go from 85% to 102%, their change moves D3's energy by 41 meV per atom, by the program s-dftd3. In our tests of HSE06+D3, crystals in which it moved by over 8 meV per atom typically came out 2% larger in volume than in r²SCAN+rVV10, and others 3% smaller. So this cell and its energy may be false.", "Magnetism: antiferromagnetic, with no net moment. Spins are opposed in all of the Mn–Mn pairs at 3.08 Å and in all at 3.94 Å. The spins form alternating (012) layers, 1.7 to 2.1 Å apart. The moments within atomic spheres, whose radii are about 0.4 of each atom's shortest bond and so grow with it, are Mn ±4.06 μB.", "This is the lowest state found from eight collinear starts. On the structure relaxed from parallel spins, rougher runs with fewer k-points give the states these energies in meV per Mn, by the share of Mn–Mn pairs that are opposed: this order (all at 3.09 Å and all at 3.89 Å), −38; all at 3.09 Å and none at 3.89 Å, −37; 2/3 at 3.09 Å and none at 3.89 Å, −30; 2/3 at 3.09 Å and all at 3.89 Å, −28; parallel, 0. With each relaxed and with the full k-points, this state lies 39 meV per Mn below parallel spins. The list leaves out further states, from −18.6 up.", "Band gap (r²SCAN+D3): 2.07 eV, indirect, from a point near k = (0.43, −0.03, 0.8) to a point near k = (0.09, 0.4, 0.68). The least direct gap is 2.13 eV, at a point near k = (0.11, 0.39, 0.31). Here k is in the reciprocal axes of the conventional cell."], "on_the_method": {"caveats": ["D3's coefficients for Mn aren't steady in this crystal. As its lengths go from 85% to 102%, their change moves D3's energy by 41 meV per atom, by the program s-dftd3. In our tests of HSE06+D3, crystals in which it moved by over 8 meV per atom typically came out 2% larger in volume than in r²SCAN+rVV10, and others 3% smaller. So this cell and its energy may be false.", "D3's coefficients change steeply with this crystal's size, which may have given it a false cell, energy, modulus or magnetic order."]}}, "run_times": {"this_calculation": ["r²SCAN+D3 single point, 10 runs (spin-polarised): from 6 s (10 atoms, 4×4×4 k-mesh, light settings) to 48 s (10 atoms, 7×7×7 k-mesh) on 4 vCPUs, summing to 2.2 min.", "r²SCAN+D3 single point (10 atoms, 432 k-points, spin-polarised): 8 s on 16 vCPUs (AMD EPYC).", "r²SCAN+D3 relaxation, 2 runs (10 atoms, 98 k-points, spin-polarised): 41 s (21 steps) and 2.6 min (23 steps) on 16 vCPUs (AMD EPYC).", "r²SCAN+D3 single point with band energies, 3 runs (10 atoms, 432 k-points, spin-polarised): from 11 s (bands at 45 k-points) to 24 s (bands at 15 k-points) on 16 vCPUs, summing to 52 s.", "s-dftd3, D3 dispersion energies at several volumes (10 atoms): 1 s on 4 vCPUs (Intel Xeon).", "Together these used 78 vCPU-minutes."]}}